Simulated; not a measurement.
{"formula": "Hf2Nb2Au", "space_group": "I4/mmm", "property": "electric field gradients and quadrupole couplings", "method": {"name": "r²SCAN", "program": "dft", "known_error": "These runs use's own PAW data, which differ from the ground state's."}, "notes": ["The gradients are for atoms at rest. Vzz is the tensor's principal value of largest size. A coupling is the size of eQVzz/h, for the isotope's tabulated quadrupole moment Q (Stone, IAEA, INDC(NDS)-0833, 2021).", "Spin–orbit coupling is left out, which can move the gradients at and beside Hf and Au. In our tests it moved some heavy elements' by next to nothing, and Bi's in Bi₂Se₃ by over half."], "caution": "Some of these results are doubtful; see the notes after them.", "values": {"sites": {"Hf": {"Vzz_1e21_V_per_m2": 3.6, "asymmetry": 0.0, "isotope": "177Hf", "quadrupole_coupling_size_MHz": 293, "highest_NQR_line_MHz": 62.8}, "Nb": {"Vzz_1e21_V_per_m2": 6.43, "asymmetry": 0.0, "isotope": "93Nb", "quadrupole_coupling_size_MHz": 49.8, "highest_NQR_line_MHz": 8.3}, "Au": {"Vzz_1e21_V_per_m2": -22.4, "asymmetry": 0.0, "Vzz_axis": "along c", "isotope": "197Au", "quadrupole_coupling_size_MHz": 297, "highest_NQR_line_MHz": 148}}}, "structure": {"cell": {"a": 3.387, "c": 16.691}, "sites": [["Hf", "4e", 0, 0, 0.3977], ["Nb", "4e", 0, 0, 0.2047], ["Au", "2a", 0, 0, 0]], "relaxed_in": "r²SCAN", "starting_structure": "a guess, made by putting other elements into another crystal's structure, and relaxing or resizing it with learned potentials"}, "ground_state": {"method": "r²SCAN", "program": "dft", "energy_above_hull_meV_per_atom": 3, "magnetic_order": "none"}, "notes_on_the_results": {"notes": ["By Löwdin's projections in the DFT code, Au's d orbitals hold 9.49 electrons, and dxy + dx²−y² − (dxz + dyz)/2 − dz² is +0.03, with z along the axis of Vzz. These counts move charge from anions to cations, so they compare only between sites with like neighbours, and to about 0.03 electron. A positive imbalance makes Vzz more positive, but uneven p orbitals, which aren't counted, often outweigh it.", "The gradient at Au is less sure than the known error says. Those of linear gold(I) were 11 to 38% too small, and those of square-planar gold(III) up to 1.9 mm/s off, most of all where the measured one is near zero.", "At Hf and Nb, a coarser mesh of k-points may change the gradient by up to a quarter, or by 0.04 × 10²¹ V/m² where it is small."]}, "run_times": {"this_property": ["r²SCAN single point with electric field gradients (5 atoms, 4,608 k-points): 86 s on 4 vCPUs (Intel Xeon).", "r²SCAN single point with electric field gradients on a coarser k-mesh as a check (5 atoms, 2,048 k-points): 50 s on 4 vCPUs (Intel Xeon).", "r²SCAN single point (5 atoms, 1,125 k-points): 16 s on 4 vCPUs (AMD EPYC).", "Together these used 10 vCPU-minutes."]}}